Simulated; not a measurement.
{"formula": "Ho3GaO6", "space_group": "Cmc2_1", "property": "Pockels effect", "method": {"name": "r²SCAN perturbation theory for χ⁽²⁾, the Raman tensors, the Born charges and the vibrations at Γ, in a clamped cell at 0 K and at low optical frequency", "program": "Our DFT code, with our own scripts for combining those by Veithen, Gonze and Ghosez's formula", "known_error": "In our tests on ten bulk crystals with gaps over 1.5 eV in r²SCAN, a main entry was typically 16% from the measured one and 0.6 to 1.3 times it, but three or four times off against films of AlN and GaN, and other entries were rougher."}, "notes": ["r is in Voigt's notation, with x, y and z along a, b and c. Symmetry gives the entries that aren't listed, and all change sign in the inverted crystal.", "Each largest value is over all polarisations of the light and directions of the field. The field's sense, which isn't given, is the one that makes r positive, and its parts' signs follow that.", "A field E changes the refractive index n by −n³rE/2.", "The tests that give the known error had no compound of Ho.", "The remaining notes are on the crystal's structure and ground state.", "Ho is calculated as trivalent, with its 4f electrons held in the core, so their moment and levels are left out. Its PAW file is pslibrary's, regenerated with an added f projector that was set by agreement with VASP.", "The gap in r²SCAN is usually too narrow, but the 4f levels that are left out, above all Pr's and Tb's, can really lie inside a wide gap, and make the real one narrower still."], "structure": {"cell": {"a": 8.776, "b": 10.999, "c": 5.372}, "sites": [["Ho", "4a", 0, 0.102, 0], ["Ho", "8b", 0.1929, 0.3949, 0.0484], ["Ga", "4a", 0, 0.3067, 0.5787], ["O", "4a", 0, 0.284, 0.2409], ["O", "4a", 0, 0.4614, 0.7228], ["O", "8b", 0.1585, 0.236, 0.7585], ["O", "8b", 0.1604, 0.0169, 0.2749]], "relaxed_in": "r²SCAN", "starting_structure": "a measured one from the Crystallography Open Database"}, "values": {"largest_r_pm_per_V": 1.91, "largest_n3r_pm_per_V": 15.0, "largest_n3r_over_the_permittivity_along_the_field_pm_per_V": 1.14, "of_the_largest_r": {"light_polarised": "along c", "field": "along c", "electrons_part_pm_per_V": 0.43, "ions_part_pm_per_V": 1.48, "clamped_permittivity_along_the_field": 13.2, "vibrations_that_give_most": [{"frequency_cm-1": 174, "part_pm_per_V": 1.0, "kinetic_energy": "57% on O, 25% on Ga and 18% on Ho"}, {"frequency_cm-1": 428, "part_pm_per_V": 0.38, "kinetic_energy": "98% on O"}, {"frequency_cm-1": 364, "part_pm_per_V": 0.31, "kinetic_energy": "87% on O"}]}, "r_pm_per_V": {"r33": 1.91, "r23": -0.98, "r51": -0.9, "r13": -0.7, "r42": -0.62}, "electrons_parts_pm_per_V": {"r33": 0.43, "r23": -0.21, "r51": -0.26, "r13": -0.27, "r42": -0.2}, "ions_parts_pm_per_V": {"r33": 1.48, "r23": -0.77, "r51": -0.64, "r13": -0.43, "r42": -0.42}, "refractive_indices_for_light_polarised": {"along a": 1.955, "along b": 1.952, "along c": 1.99}}, "ground_state": {"method": "r²SCAN", "program": "our DFT code", "energy_above_hull_meV_per_atom": 0, "magnetic_order_without_4f_moments": "none"}, "notes_on_the_results": {"notes": ["The electrons' response keeps r²SCAN's own gap, which is about 4.3 eV on its k-mesh, though a mesh can miss the band edges. The cell is clamped, as above its acoustic resonances, so the part that a piezoelectric strain adds is left out.", "The product n³r is largest for about the same light and field as r.", "The ratio of n³r to the clamped permittivity along the field is largest for about the same light and field as r."]}, "run_times": {"this_property": ["Our DFT code, r²SCAN DFPT Raman tensors and χ⁽²⁾ with their ground state (20 atoms, 3×3×3 k-mesh, 96-point k-mesh for the field's response in a reduced basis): 11 min on 16 vCPUs (AMD EPYC).", "Our DFT code, r²SCAN DFPT Γ-point phonons, permittivity and Born charges with their ground state (20 atoms, 48 k-points, 96-point k-mesh for the field's response in a reduced basis): 11 min on 16 vCPUs (AMD EPYC).", "Together these used 5.8 vCPU-hours."]}}